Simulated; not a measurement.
{"formula": "Sn3(AsO4)F3", "space_group": "R3", "property": "lattice thermal conductivity", "of": {"temperature_K": 300}, "method": {"name": "harmonic phonons by finite displacements in r²SCAN", "program": "Our DFT code for the forces and phonopy 4.13 for the interpolation, with our own scripts for the force constants and sums", "known_error": "In our tests of r²SCAN, 11 of 136 crystals with a measured structure had an imaginary mode, and in 7 crystals whose lowest mode was at 20i to 73i cm⁻¹, VASP's lay within 9 cm⁻¹ of it."}, "notes": ["Wavevectors q are in the reciprocal axes of the conventional cell.", "The values leave out spin–orbit coupling.", "The remaining notes are on the crystal's structure and ground state.", "The gap in r²SCAN is typically 20 to 30% too narrow, by our tests."], "caution": "Some of these results are doubtful; see the notes after them.", "structure": {"cell": {"a": 12.159, "c": 4.744}, "sites": [["Sn", "9b", 0.0938, 0.5454, 0], ["As", "3a", 0, 0, 0.8371], ["O", "3a", 0, 0, 0.4778], ["O", "9b", 0.0544, 0.1515, 0.9385], ["F", "9b", 0.1295, 0.3977, 0.0729]], "relaxed_in": "r²SCAN", "starting_structure": "a calculated one from the Alexandria database"}, "values": {"conductivity_W_per_m_K": null}, "ground_state": {"method": "r²SCAN", "program": "our DFT code", "energy_above_hull_meV_per_atom": 163, "magnetic_order": "none"}, "notes_on_the_results": {"notes": ["No conductivity was calculated, since the Boltzmann equation needs every phonon to be real.", "There are imaginary modes at 2 of the 4 wavevectors that were calculated. The lowest calculated mode is 16i cm⁻¹ at q = (1/2, 0, 1/2). It has 47% of its kinetic energy on O, 28% on F and 21% on Sn. O moves furthest. So the crystal would probably distort at 0 K, unless zero-point motion prevents it. Heat can make such a structure stable, which harmonic phonons can't show."]}, "run_times": {"this_property": ["Our DFT code, r²SCAN single point, 100 runs: from 16 s (11 atoms, 56 k-points) to 68 s (22 atoms, 28 k-points) on 4 vCPUs (Intel Xeon), summing to 69 min.", "Our DFT code, r²SCAN DFPT permittivity and Born charges with their ground state (11 atoms, 54 k-points, further k-points of its own for the field's response): 10 s on 16 vCPUs (AMD EPYC).", "phonopy, phonon spectrum and thermal properties from given force constants (11 atoms): 5 s on 4 vCPUs (AMD EPYC).", "phonopy, phonon density of states from given force constants (11 atoms): 3 s on 4 vCPUs (AMD EPYC).", "Together these used 4.6 vCPU-hours."]}}